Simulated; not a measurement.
{"formula": "Zr2Ni4AlSb", "space_group": "P-3m1", "property": "electric field gradients and quadrupole couplings", "method": {"name": "r²SCAN", "program": "our DFT code", "known_error": "In our tests on 74 crystals, 83 quadrupole couplings of various elements lay typically 10% from the measured ones, and within 25% four times in five, though small ones can be far off."}, "notes": ["The gradients are for atoms at rest. Vzz is the tensor's principal value of largest size. A coupling is the size of eQVzz/h, for the isotope's tabulated quadrupole moment Q (Stone, IAEA, INDC(NDS)-0833, 2021). A site's number counts its element's sites in the structure's order.", "Spin–orbit coupling is left out, which can move the gradients at and beside Sb. In our tests it moved some heavy elements' by next to nothing, and Bi's in Bi₂Se₃ by over half."], "caution": "Some of these results are doubtful; see the notes after them.", "values": {"sites": {"Zr": {"Vzz_1e21_V_per_m2": -4.53, "asymmetry": 0.0, "isotope": "91Zr", "quadrupole_coupling_size_MHz": 19.3, "highest_NQR_line_MHz": 5.78}, "Ni1": {"Vzz_1e21_V_per_m2": -2.89, "asymmetry": 0.0, "isotope": "61Ni", "quadrupole_coupling_size_MHz": 11.3, "highest_NQR_line_MHz": 5.65}, "Ni2": {"Vzz_1e21_V_per_m2": -1.09, "asymmetry": 0.0, "isotope": "61Ni", "quadrupole_coupling_size_MHz": 4.26, "highest_NQR_line_MHz": 2.13}, "Al": {"Vzz_1e21_V_per_m2": 4.36, "asymmetry": 0.0, "isotope": "27Al", "quadrupole_coupling_size_MHz": 15.5, "highest_NQR_line_MHz": 4.64}, "Sb": {"Vzz_1e21_V_per_m2": 8.34, "asymmetry": 0.0, "Vzz_axis": "along c", "isotope": "121Sb", "quadrupole_coupling_size_MHz": 110, "highest_NQR_line_MHz": 32.9}}}, "structure": {"cell": {"a": 4.138, "c": 8.188}, "sites": [["Zr", "2d", "1/3", "2/3", 0.2415], ["Ni", "2d", "1/3", "2/3", 0.6006], ["Ni", "2d", "1/3", "2/3", 0.9208], ["Al", "1a", 0, 0, 0], ["Sb", "1b", 0, 0, 0.5]], "relaxed_in": "r²SCAN", "starting_structure": "a calculated one from the Open Quantum Materials Database"}, "ground_state": {"method": "r²SCAN", "program": "our DFT code", "energy_above_hull_meV_per_atom": 25, "magnetic_order": "none"}, "notes_on_the_results": {"notes": ["By Löwdin's projections, Sb's p orbital along the axis of Vzz holds 1.23 electrons, and the two across it 1.30 each on average. These counts move charge from anions to cations, so they compare only between sites with like neighbours, and to about 0.03 electron. In our tests an imbalance of under 0.2 electron followed the gradient poorly.", "The gradient at Ni1 and Ni2 is less sure than the known error says. In our repeats of gradients over 0.3 × 10²¹ V/m² that passed our other checks, our DFT code's and VASP's sizes differed by over a quarter at 17 of 48 sites of Ni and 12 of 44 of Ir, against 4% of all others.", "At Zr, Ni1, Ni2 and Al, a coarser mesh of k-points may change the gradient by up to a quarter, or by 0.04 × 10²¹ V/m² where it is small."]}, "run_times": {"this_property": ["Our DFT code, r²SCAN single point with electric field gradients, 2 runs (8 atoms): 11 s (1,800 k-points) and 21 s (4,000 k-points) on 16 vCPUs (AMD EPYC).", "Our DFT code, r²SCAN single point (8 atoms, 882 k-points): 28 s on 4 vCPUs (AMD EPYC).", "Together these used 10 vCPU-minutes."]}}